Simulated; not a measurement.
{"material": "amorphous Si₆₄C₂₆O₁₀ at 2.358 g/cm³", "nominal_atomic_percent": {"C": 26.0, "O": 10.0, "Si": 64.0}, "how_its_cells_were_made": "Learned potentials (NEPs) cooled 6 melts of about 100 atoms (starting temperature 3100 to 3600 K) at 6.8 to 32 K/ps, at the stated density. Of several coolings of each, the amorphous one of lowest energy was annealed by the learned potential PET-MAD. The amorphous ones were 5 from the NEP fitted to PBEsol. VASP, in r²SCAN+rVV10 without spin, then relaxed each glass's atoms at 0 K. Springs hindered gas molecules from forming while it was hot, and O from bonding to C or H. The density is an input. So fast a quench leaves far more dangling bonds than a real film has, and the composition may really crystallise or unmix.", "remarks": ["Some of these results are doubtful; see the notes after them."], "cell": "Number 2 of 5. One cell's values scatter about the glass's.", "atoms_in_the_cell": {"C": 26, "O": 10, "Si": 64}, "structure": {"method": "A learned potential's quench, last relaxed in r²SCAN+rVV10 by our DFT code.", "cubic_cell_side_angstrom": 11.692, "positions_angstrom": {"C": [[0.81, 8.18, 8.41], [7.25, 0.68, 6.05], [0.57, 10.14, 6.03], [9.38, 10.85, 5.31], [8.94, 6.39, 6.63], [7.49, 10.82, 9.83], [7.64, 3.48, 7.11], [0.24, 3.05, 4.01], [2.88, 2.0, 8.82], [4.36, 11.02, 10.05], [9.05, 5.37, 9.14], [7.38, 7.83, 8.57], [10.59, 10.34, 9.76], [6.16, 1.2, 0.03], [4.13, 1.12, 6.02], [0.23, 11.52, 3.29], [7.97, 3.19, 10.32], [2.4, 3.76, 6.27], [2.24, 7.67, 6.02], [5.67, 10.18, 7.49], [9.3, 0.71, 11.66], [10.92, 3.74, 7.1], [4.11, 5.62, 1.98], [3.96, 2.93, 3.44], [5.98, 1.46, 8.67], [9.31, 1.14, 8.42]], "O": [[10.08, 1.62, 5.72], [8.12, 2.65, 1.52], [9.38, 4.45, 2.86], [6.56, 4.31, 2.73], [10.94, 5.75, 4.46], [1.02, 1.54, 6.36], [2.89, 10.17, 7.65], [10.33, 8.28, 5.04], [8.05, 2.75, 4.21], [1.58, 11.26, 10.04]], "Si": [[0.8, 6.82, 7.02], [4.46, 10.14, 0.06], [9.16, 7.11, 8.48], [8.01, 3.57, 2.82], [11.5, 10.38, 1.87], [4.87, 2.71, 5.09], [5.69, 0.42, 7.09], [4.12, 4.61, 6.38], [10.54, 9.59, 6.04], [1.0, 4.51, 7.45], [6.03, 0.24, 10.08], [10.76, 2.49, 8.62], [9.96, 11.57, 3.62], [2.59, 1.96, 6.89], [6.16, 4.61, 7.71], [1.7, 9.21, 7.06], [10.75, 8.95, 8.54], [6.56, 10.3, 2.88], [9.18, 11.5, 9.9], [3.52, 11.58, 4.61], [11.43, 2.52, 5.78], [4.37, 7.11, 1.08], [4.91, 2.7, 0.03], [0.25, 7.03, 0.17], [2.54, 5.7, 2.96], [0.12, 11.17, 10.73], [6.09, 9.11, 5.94], [3.9, 6.93, 6.63], [7.3, 4.94, 9.78], [7.15, 2.47, 5.54], [9.09, 0.59, 6.56], [5.0, 4.05, 2.18], [9.2, 10.94, 1.32], [1.26, 11.04, 4.72], [7.73, 2.27, 8.61], [7.86, 1.96, 0.08], [3.71, 1.22, 2.62], [4.55, 9.4, 4.12], [2.92, 0.53, 10.13], [7.07, 7.03, 6.84], [9.73, 3.96, 10.17], [10.47, 6.78, 5.65], [2.66, 8.64, 0.4], [9.18, 4.63, 7.32], [10.96, 4.6, 3.29], [7.5, 10.79, 5.0], [4.2, 9.81, 8.59], [2.76, 1.75, 0.49], [0.94, 3.21, 0.0], [0.99, 8.42, 2.07], [4.04, 7.42, 8.97], [0.71, 5.14, 1.46], [7.04, 9.64, 8.64], [8.02, 8.88, 1.66], [2.49, 7.84, 4.1], [2.21, 3.72, 4.27], [11.06, 1.42, 0.39], [5.45, 0.13, 1.45], [6.23, 7.11, 9.96], [1.34, 3.06, 9.34], [1.79, 7.57, 10.0], [4.7, 2.78, 9.19], [6.15, 8.43, 0.2], [11.44, 1.57, 2.83]]}}, "density": {"method": "It's an input.", "g_per_cm3": 2.36}, "pressure": {"method": "The static pressure at that density, in r²SCAN+rVV10 by our DFT code.", "known_error": "It was within 1.5 GPa of VASP's in 19 films. It depends on the quench, and isn't a prediction of a deposited film's stress.", "gpa": -5.8}, "thermal_conductivity": {"method": "Calculated by the harmonic theory of Allen and Feldman, in r²SCAN+rVV10 without spin, by our plane-wave PAW DFT code. That relaxed the cell's atoms again at its volume, to 0.003 eV/Å, and found its force constants by perturbation theory, at 500 eV and the k-point (¼, ¼, ¼). They were interpolated to 4×4×4 wavevectors. The long-ranged forces of the Born charges are left out in this cell, where the filled and empty levels at that k-point, which may be a defect's, lie within 0.5 eV, and the levels there are smeared by 0.05 eV. A mode's diffusivity sums its couplings to the others by the heat flux, and we gave that sum's delta function a Gaussian's standard deviation of 1.3 meV, which is four spacings of the lower half of the modes. The modes have Bose–Einstein statistics, and the structure is frozen at every temperature. Anharmonicity, the long free paths of sound waves, any electrons' heat and a film's interfaces are left out.", "known_error": "It failed its check, and can read far too low. For 17 films of silicon nitride, silicon and carbon at room temperature, it gave a median 0.7 of the measured value, and 0.4 to 1.0 for eight in ten. It told them apart no better than one constant does. Hydrogenated silicon came out at a third of the measured value, and a bulk diamond-like carbon at under a tenth. Three carbon films read 0.8 to 1.5 at room temperature, and 0.4 to 0.9 at 100 K.", "cautions": ["Some of these results are doubtful; see the notes after them."], "at_300_k_w_per_m_k": 0.756, "along_x_y_and_z_at_300_k_w_per_m_k": [0.838, 0.711, 0.718], "by_temperature_w_per_m_k": {"100 K": 0.392, "150 K": 0.554, "200 K": 0.653, "250 K": 0.715, "300 K": 0.756, "400 K": 0.802, "500 K": 0.826, "600 K": 0.84}, "notes_on_the_results": {"cautions": ["In this cell, halving or doubling the Gaussian changes the value at 100 K by 13%."]}}, "notes_on_the_results": {"remarks": ["1 of the 6 melts ended with crystallites or stacked layers, and is left out."]}, "run_times": ["r²SCAN+rVV10 relaxation, perturbation theory and Allen–Feldman sums in our DFT code (100 atoms): 607 s on 16 vCPUs (AMD EPYC)."]}